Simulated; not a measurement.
{"material": "amorphous SiO₂/largely crystalline HfO₂ with an oxide layer of 75% Sr and 25% Ca", "family": "dipole layers between amorphous silica and largely crystalline hafnia", "design": {"dopant": "Sr", "codopant": "Ca", "share": 25}, "added_cations_1e14_per_cm2": {"Ca": 1.81, "Sr": 5.44}, "method": "Learned potentials made this structure. NEP89 quenched the two films, and PET-MAD relaxed them, and then, with every mass set to 25 u, melted the middle of the stack at 5000 K, held it at 3200 K for 4.5 ps, cooled it to 1400 K in 9 ps and then to 100 K, and relaxed it. r²SCAN at 500 eV (PAW, Γ point, dipole correction) then relaxed it for up to 12 steps, towards 0.12 eV/Å. Atoms tagged 0 stayed where the potentials put them, and those tagged 2 moved as one body. The undoped stacks' and crystalline oxides' values were calculated beforehand in the DFT code, with the same PAW files. A threshold shift is the vacuum step of a blank, which is the same stack with a layer of HfO₂, less this stack's.", "check_against_measurements": "This method missed its check: for six elements, differences between mean shifts were 0.32 V off, where 0.25 was allowed and predicting no change gives 0.44. That supports a large change's direction, and not its size. The other quantities are unchecked. No measured shift was compared for Ca. Measured with Sr alone, in other stacks: the most negative of five caps of unknown dose (Kirsch et al., Applied Physics Letters, 2008), whose shifts were 0.25 to 0.6 V in size (Sivasubramani et al., VLSI Symposium 2007).", "limits": "There is no silicon channel, gate metal or fixed charge, and the layer was put at the interface by hand. The potentials have no explicit long-range electrostatics. PET-MAD's energies favour large dipoles more than r²SCAN's do, so it probably exaggerates differences between layers. The slab's free faces can set its gap. The melt's height is fixed by an assumed volume for each oxide, which the added thickness mostly repeats.", "note": "This is one small glass. Its step scatters from glass to glass by 0.6 to 1.2 V, depending on the layer, so only the mean of many is a prediction. A state's shares are as the DFT code divides it among the atoms, and another division would give other shares.", "zero_of_the_shifts": "The blank only adds HfO₂ to HfO₂, which should shift nothing, yet its vacuum step lies 0.26 ± 0.05 V from that of the stack with no layer, for an unknown cause. So the zero of these shifts is unsure by about that much, and those from the blank were mostly more negative than the measured ones.", "threshold_shift_of_all_cells_V": {"mean": -1.085, "standard_error": 0.088, "cells": 127, "mean_from_the_stack_with_no_layer": -0.816}, "r2SCAN": {"vacuum_step_hafnia_less_silica_eV": -0.454, "slab_gap_eV": 4.429, "highest_filled_state_shares": {"Si": 0.0, "O": 0.95, "Hf": 0.04, "Sr": 0.0, "Ca": 0.0}, "lowest_empty_state_shares": {"Si": 0.21, "O": 0.67, "Hf": 0.04, "Sr": 0.05, "Ca": 0.02}, "threshold_shift_V": -0.964, "largest_force_left_eV_per_angstrom": 0.625, "dopants": {"Ca": {"effective_coordination_number": 4.88, "oxygen_bond_angstrom": 2.363, "share_of_its_oxygens_on_Si": 0.4, "share_of_its_oxygens_on_Hf": 0.6}, "Sr": {"effective_coordination_number": 5.92, "oxygen_bond_angstrom": 2.557, "share_of_its_oxygens_on_Si": 0.59, "share_of_its_oxygens_on_Hf": 0.48}}, "Si_O_Si_bridges": 43, "oxygens_on_one_Si": 10, "O_O_bonds": 0}, "structure_from_the_learned_potentials": {"cell_angstrom": [10.5, 10.5, 29.0], "elements": "Si O O Si Si Si Si O O Si Si O Si O O O O O O Si O O Si O O O O Si O Si O Si O O O O O O Si O O O Si O Si O Si Si O Si O Si Si O O Si O O O O O O O Si O Si O O O O O O O O O Hf Hf Hf O O O Hf O Hf O Hf O Hf Hf Hf O O O Hf O O Hf Hf O O Hf Hf O O O Hf O O Hf O O Hf O O O O O Hf Hf O O Hf O O Hf O O Hf Hf O O O O O O O O O O O Hf O O O O O O O Sr Ca Sr Sr O Sr Sr Ca O O O Sr", "tags": "0001100000110101011101100110010111110111010011111000110111100100101010101212122222122221221121121121212111221112112121221122122221112112112111221111111111111111", "positions_angstrom": [[0.76, 0.581, 5.944], [4.452, 4.374, 8.11], [8.65, 3.185, 6.833], [4.217, 2.226, 10.925], [8.763, 4.13, 10.475], [4.683, 7.5, 6.644], [5.706, 1.906, 6.037], [0.191, 9.733, 6.651], [2.17, 0.05, 5.292], [8.631, 1.666, 6.244], [6.675, 6.378, 10.49], [5.509, 8.522, 13.986], [9.533, 9.768, 7.794], [1.432, 6.322, 14.639], [4.379, 6.017, 6.031], [2.146, 3.93, 13.748], [1.183, 1.844, 6.87], [1.674, 1.475, 13.704], [7.32, 2.712, 13.23], [7.241, 1.989, 11.826], [5.341, 3.475, 5.772], [5.204, 9.703, 9.352], [6.68, 7.571, 13.493], [3.704, 10.429, 7.547], [3.813, 7.754, 8.0], [6.706, 7.067, 11.929], [7.236, 4.841, 10.526], [9.352, 4.511, 7.437], [2.787, 3.875, 6.134], [2.526, 5.543, 13.729], [4.206, 8.718, 5.653], [2.362, 0.346, 12.708], [10.367, 9.839, 9.229], [7.149, 6.3, 14.339], [2.28, 6.175, 12.207], [7.321, 0.322, 12.114], [7.197, 1.58, 5.494], [9.49, 9.366, 11.615], [3.204, 4.371, 9.252], [9.193, 0.256, 13.942], [8.646, 0.603, 7.487], [3.722, 3.752, 10.69], [1.56, 3.396, 7.081], [2.054, 3.38, 8.626], [4.448, 8.209, 9.436], [3.997, 5.764, 14.302], [2.242, 6.941, 10.785], [2.621, 2.572, 14.588], [0.81, 7.77, 10.732], [7.62, 7.162, 7.792], [9.89, 1.242, 5.251], [4.726, 0.668, 8.577], [8.522, 9.897, 12.778], [3.59, 1.264, 12.059], [8.622, 8.436, 7.789], [0.322, 9.351, 10.704], [7.631, 7.043, 9.395], [3.822, 1.501, 9.559], [5.245, 6.828, 9.867], [9.582, 4.357, 9.033], [0.354, 4.46, 6.802], [3.266, 8.201, 10.552], [4.675, 0.869, 5.317], [4.265, 4.461, 6.486], [1.363, 10.356, 11.498], [3.661, 10.243, 5.922], [2.511, 5.805, 9.637], [8.454, 5.859, 7.208], [7.511, 1.609, 16.148], [5.608, 1.663, 7.654], [5.802, 2.162, 11.109], [6.298, 7.531, 6.905], [2.573, 5.132, 19.122], [6.533, 1.672, 23.747], [10.25, 3.39, 17.902], [5.095, 1.671, 22.221], [8.905, 10.44, 16.002], [10.351, 5.166, 22.217], [6.208, 10.42, 21.934], [8.978, 5.165, 23.685], [3.682, 6.926, 21.741], [10.345, 1.671, 22.218], [10.113, 1.664, 15.93], [5.093, 8.672, 22.226], [3.68, 10.424, 21.738], [7.681, 10.42, 23.319], [8.94, 3.411, 21.733], [3.364, 7.026, 19.353], [7.683, 6.919, 23.319], [7.684, 3.416, 23.317], [9.47, 4.381, 15.116], [1.947, 10.331, 17.676], [3.722, 8.676, 23.699], [8.731, 3.194, 16.489], [7.996, 2.071, 18.929], [8.934, 6.921, 21.734], [3.404, 10.432, 19.4], [8.855, 0.198, 19.644], [1.281, 8.671, 23.746], [10.26, 5.186, 20.162], [2.431, 6.921, 23.323], [9.23, 3.442, 19.692], [6.216, 3.419, 21.926], [10.229, 1.681, 20.166], [9.883, 0.13, 17.935], [3.668, 3.477, 19.585], [0.967, 3.419, 21.926], [6.539, 5.167, 23.746], [1.012, 1.592, 17.496], [4.635, 10.184, 17.813], [4.897, 6.914, 17.902], [2.432, 3.419, 23.32], [4.985, 3.626, 18.076], [2.26, 7.426, 17.541], [0.96, 6.921, 21.933], [4.781, 8.656, 19.97], [0.958, 10.422, 21.932], [9.014, 6.715, 19.633], [2.428, 10.422, 23.323], [8.974, 8.671, 23.689], [7.255, 4.597, 16.853], [6.062, 8.762, 18.207], [3.724, 1.671, 23.695], [3.689, 3.417, 21.737], [6.151, 5.288, 18.45], [6.208, 6.922, 21.935], [1.287, 5.168, 23.746], [10.345, 8.672, 22.219], [5.1, 5.168, 22.222], [7.794, 4.918, 19.588], [7.072, 10.06, 19.262], [9.842, 8.711, 19.872], [8.93, 10.422, 21.732], [4.95, 5.238, 20.127], [4.722, 1.589, 20.051], [6.534, 8.67, 23.749], [2.194, 8.731, 19.692], [10.186, 8.835, 16.179], [1.281, 1.674, 23.747], [7.377, 7.15, 18.51], [0.705, 8.656, 18.02], [3.08, 9.772, 13.617], [3.727, 5.17, 23.691], [8.974, 1.666, 23.692], [2.068, 2.684, 16.118], [10.142, 6.809, 18.006], [7.299, 9.241, 16.585], [2.38, 1.991, 19.002], [9.967, 2.682, 13.419], [6.034, 1.549, 18.028], [5.884, 4.193, 14.633], [8.445, 6.989, 16.258], [4.19, 2.264, 14.557], [9.819, 6.328, 13.257], [1.29, 5.213, 16.981], [5.19, 0.286, 13.802], [9.662, 4.61, 11.703], [8.412, 2.512, 10.792], [8.073, 8.512, 13.509], [3.391, 8.012, 15.34]]}, "structure_after_r2SCAN": {"cell_angstrom": [10.5, 10.5, 29.0], "elements": "Si O O Si Si Si Si O O Si Si O Si O O O O O O Si O O Si O O O O Si O Si O Si O O O O O O Si O O O Si O Si O Si Si O Si O Si Si O O Si O O O O O O O Si O Si O O O O O O O O O Hf Hf Hf O O O Hf O Hf O Hf O Hf Hf Hf O O O Hf O O Hf Hf O O Hf Hf O O O Hf O O Hf O O Hf O O O O O Hf Hf O O Hf O O Hf O O Hf Hf O O O O O O O O O O O Hf O O O O O O O Sr Ca Sr Sr O Sr Sr Ca O O O Sr", "tags": "0001100000110101011101100110010111110111010011111000110111100100101010101212122222122221221121121121212111221112112121221122122221112112112111221111111111111111", "positions_angstrom": [[0.76, 0.581, 5.944], [4.452, 4.374, 8.11], [8.65, 3.185, 6.833], [4.18, 2.262, 10.875], [8.702, 4.233, 10.426], [4.683, 7.5, 6.644], [5.706, 1.906, 6.037], [0.191, 9.733, 6.651], [2.17, 0.05, 5.292], [8.631, 1.666, 6.244], [6.664, 6.42, 10.512], [5.36, 8.961, 13.314], [9.533, 9.768, 7.794], [1.324, 6.679, 14.467], [4.379, 6.017, 6.031], [1.905, 4.196, 13.572], [1.183, 1.844, 6.87], [1.575, 1.757, 13.605], [7.081, 2.814, 13.138], [7.164, 2.083, 11.738], [5.341, 3.475, 5.772], [5.239, 9.722, 9.325], [6.503, 7.891, 13.353], [3.704, 10.429, 7.547], [3.813, 7.754, 8.0], [6.896, 7.01, 11.989], [7.156, 4.87, 10.413], [9.352, 4.511, 7.437], [2.787, 3.875, 6.134], [2.359, 5.776, 13.617], [4.206, 8.718, 5.653], [2.306, 0.535, 12.76], [10.325, 9.943, 9.234], [6.468, 6.89, 14.56], [2.198, 6.32, 12.067], [7.328, 0.432, 11.926], [7.197, 1.58, 5.494], [9.506, 9.393, 11.664], [3.18, 4.408, 9.231], [9.105, 0.584, 13.779], [8.646, 0.603, 7.487], [3.678, 3.794, 10.661], [1.56, 3.396, 7.081], [2.054, 3.38, 8.626], [4.435, 8.268, 9.431], [3.827, 5.905, 14.201], [2.174, 7.04, 10.641], [2.456, 2.916, 14.481], [0.741, 7.87, 10.625], [7.62, 7.162, 7.792], [9.89, 1.242, 5.251], [4.726, 0.668, 8.577], [8.475, 10.077, 12.716], [3.588, 1.357, 12.066], [8.622, 8.436, 7.789], [0.31, 9.47, 10.705], [7.585, 7.09, 9.39], [3.774, 1.483, 9.536], [5.208, 6.924, 10.002], [9.582, 4.357, 9.033], [0.354, 4.46, 6.802], [3.179, 8.315, 10.446], [4.675, 0.869, 5.317], [4.265, 4.461, 6.486], [1.351, 10.44, 11.534], [3.661, 10.243, 5.922], [2.475, 5.861, 9.536], [8.454, 5.859, 7.208], [7.336, 2.338, 15.979], [5.608, 1.663, 7.654], [5.783, 2.225, 10.903], [6.298, 7.531, 6.905], [2.441, 5.888, 18.944], [6.434, 2.455, 23.463], [10.024, 4.136, 17.614], [4.996, 2.454, 21.938], [8.708, 11.128, 15.824], [10.251, 5.949, 21.933], [6.108, 11.202, 21.651], [8.879, 5.948, 23.402], [3.582, 7.709, 21.458], [10.246, 2.453, 21.934], [9.948, 2.325, 15.654], [4.994, 9.455, 21.943], [3.58, 11.207, 21.455], [7.581, 11.202, 23.035], [8.84, 4.193, 21.45], [3.266, 7.771, 19.145], [7.584, 7.701, 23.036], [7.585, 4.198, 23.033], [9.184, 4.999, 14.639], [1.734, 11.072, 17.607], [3.623, 9.459, 23.415], [8.631, 3.892, 16.128], [7.716, 2.792, 18.969], [8.834, 7.703, 21.451], [3.266, 11.175, 19.156], [8.669, 0.995, 19.417], [1.182, 9.454, 23.462], [10.1, 5.943, 19.879], [2.331, 7.703, 23.04], [9.008, 4.231, 19.423], [6.117, 4.202, 21.642], [10.134, 2.481, 19.829], [9.649, 0.926, 17.7], [3.558, 4.235, 19.324], [0.868, 4.201, 21.642], [6.44, 5.949, 23.463], [0.778, 2.308, 17.424], [4.461, 10.957, 17.56], [4.74, 7.653, 17.58], [2.333, 4.201, 23.037], [4.84, 4.407, 17.773], [2.117, 8.129, 17.318], [0.86, 7.703, 21.649], [4.691, 9.403, 19.676], [0.858, 11.204, 21.649], [8.856, 7.484, 19.357], [2.329, 11.204, 23.039], [8.875, 9.453, 23.406], [7.238, 5.234, 16.724], [5.883, 9.505, 17.86], [3.624, 2.454, 23.412], [3.589, 4.2, 21.454], [6.03, 6.061, 18.17], [6.109, 7.704, 21.652], [1.188, 5.951, 23.463], [10.245, 9.454, 21.935], [5.0, 5.951, 21.939], [7.608, 5.74, 19.398], [6.982, 10.742, 18.859], [9.743, 9.453, 19.601], [8.831, 11.204, 21.449], [4.837, 6.034, 19.836], [4.588, 2.357, 19.777], [6.435, 9.452, 23.466], [2.104, 9.434, 19.5], [9.96, 9.547, 16.064], [1.182, 2.457, 23.464], [7.239, 7.916, 18.17], [0.578, 9.341, 17.811], [2.962, 10.058, 13.81], [3.628, 5.952, 23.408], [8.874, 2.448, 23.408], [1.904, 3.198, 15.977], [9.988, 7.497, 17.743], [6.957, 9.975, 16.107], [2.24, 2.796, 18.774], [9.914, 3.025, 13.218], [5.882, 2.307, 17.818], [5.74, 4.491, 14.593], [8.304, 7.658, 15.941], [4.028, 2.629, 14.473], [9.853, 6.74, 12.895], [1.156, 5.906, 16.891], [5.124, 0.63, 13.973], [9.588, 4.854, 11.582], [8.417, 2.635, 10.812], [7.989, 8.718, 13.506], [3.575, 8.157, 15.189]]}, "run_times": ["melt and quench of 2 cells with the learned potential PET-MAD, 64 runs (160 atoms): 2,532 to 5,174 s each on 4 vCPUs (AMD EPYC, Intel Xeon).", "r²SCAN relaxation, 127 runs (160 atoms): 103 to 1,049 s each on 16 vCPUs (AMD EPYC, Intel Xeon).", "HSE06 single point, 4 runs (160 atoms): 415 to 643 s each on 16 vCPUs (AMD EPYC)."]}